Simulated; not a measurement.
{"formula": "CdZnO2", "space_group": "P3m1", "property": "refractive index and optical absorption", "method": {"name": "r²SCAN by independent particles, moved to HSE06's gap, without excitons, local fields, phonons or spin–orbit coupling", "program": "dft", "known_error": "In our tests on 54 crystals with direct gaps over 1.2 eV, it missed the refractive index measured below the gap by 3% on average, while Abbe numbers were about a quarter too high, and absorption near the edge was often only half the measured."}, "notes": ["The onsets share the error of HSE06's gap. In our tests on 31 oxides and halides of Zn, Cd, Ga, In, Ge, Sn or Sb, HSE06's gap was nearly always narrower than the measured one, by 0.55 eV on average.", "The remaining notes are on the crystal's structure and ground state.", "The gap of an oxide of Zn, Cd, In or tetravalent Sn in r²SCAN is often half the real one."], "caution": "Some of these results are doubtful; see the notes after them.", "values": {"refractive_index_at_long_wavelengths": 2.19, "electronic_permittivity": 4.8, "refractive_index_at_589_nm": 2.4, "refractive_index_at_589_nm_by_polarisation": {"across c": 2.36, "along c": 2.48}, "birefringence_at_long_wavelengths": 0.003, "birefringence_at_589_nm": 0.126, "abbe_number": null, "onset_of_direct_absorption_at_1_per_μm_eV": 1.57, "onset_above_band_gap_eV": 0.32, "onset_of_direct_absorption_at_10_per_μm_eV": 2.48, "direct_absorption_at_589_nm_per_μm": 5.7, "efficiency_of_an_ideal_solar_cell_0.5_μm_thick_by_direct_absorption_percent": 22.6}, "structure": {"cell": {"a": 3.309, "c": 5.416}, "sites": [["Cd", "1a", 0, 0, 0], ["Zn", "1b", "1/3", "2/3", 0.4605], ["O", "1b", "1/3", "2/3", 0.8081], ["O", "1c", "2/3", "1/3", 0.3138]], "relaxed_in": "r²SCAN", "starting_structure": "a calculated one from the Alexandria database"}, "ground_state": {"method": "r²SCAN", "program": "dft", "energy_above_hull_meV_per_atom": 110, "magnetic_order": "none"}, "notes_on_the_results": {"notes": ["Every transition is moved up by 0.96 eV, which makes the least direct gap 1.54 eV, as in HSE06. The band gap in HSE06 is 1.26 eV, and without phonons nothing is absorbed between the two.", "The transition across r²SCAN's least direct gap, at Γ, is allowed: its Kane energy 2|p|²/m is 1.08 eV, as a mean over polarisations (1.6 across c and 0.00 along c). That is summed over the 2 transitions within about 0.03 eV of the lowest.", "Some polarisation reaches 1 per μm at 1.56 eV, and at 1.86 eV all of them do, a spread of 0.30 eV. By axis, it is first reached at 1.56 eV across c and 1.86 eV along c.", "Up to 9 eV, the mean ε₂, smoothed by 0.1 eV, has a peak of 3.2 at 7.4 eV.", "Light of 589 nm lies above the direct gap, so the index there is the real part of a complex one, which we haven't tested and which can change fast with the wavelength. The mean index doesn't rise from 656 nm to 486, where it is 2.42 and 2.31, so it has no Abbe number.", "Sunlight (AM1.5G) offers 37.3 mA/cm² above the band gap of 1.26 eV, of which a film 500 nm thick on a mirror, with no reflection at its front, absorbs 25.8 by direct transitions. With only the radiative loss of a perfect absorber with that gap, a film's efficiency would be 22.6%. That is as uncertain as the absorption near the edge.", "The shift exceeds the gap that it corrects, so the strength of the absorption near the edge is uncertain.", "The remaining notes are on the crystal's structure and ground state.", "Another structure of this formula, one from Alexandria in space group Pna2_1, lies 69 meV per atom below the crystal."]}, "run_times": {"this_property": ["HSE06 single point with band energies (4 atoms, 320 k-points, bands at 1 k-point): 9 s on 16 vCPUs (Intel Xeon).", "r²SCAN single point with independent-particle optics (4 atoms, 756 k-points, 35 bands, k·p interpolation between the k-points): 32 s on 4 vCPUs (Intel Xeon).", "r²SCAN single point with independent-particle optics (4 atoms, 756 k-points, 1 k-point for the optics, 6 empty bands): 14 s on 4 vCPUs (Intel Xeon).", "Together these used 5.5 vCPU-minutes."]}}